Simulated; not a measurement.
{"formula": "KV2SbO8", "space_group": "C2/m", "property": "effective masses", "method": {"name": "r²SCAN without spin–orbit coupling or phonons, as the bare bands' conductivity masses, averaged over each edge's carriers at 300 K", "program": "The DFT code and BoltzTraP2 26.3.1", "known_error": "We have no test on bands as narrow as its holes', whose masses depend strongly on the functional, and whose real carriers often hop as small polarons, while in our tests the electrons' masses of 12 semiconductors were 8% off HSE06's."}, "notes": ["A carrier's mass is the harmonic mean over directions.", "The distance to the next band is the least at one k-point, among the states within 0.1 eV of the edge.", "Values are capped at 50 mₑ. A heavier mass is only rough, and the interpolation's noise can make it far too light.", "Coordinates of k are in the reciprocal axes of the conventional cell.", "The remaining notes are on the crystal's structure and ground state.", "In a chromate or an alkali metal's vanadate, the gap in r²SCAN can be too wide, as four were by 15 to 23% in our tests."], "values": {"electron_mass_mₑ": 2.7, "electron_masses_by_direction_mₑ": {"along b": 1.0, "along a": 7.6, "normal to the ab plane": "over 50"}, "electron_density_of_states_mass_mₑ": 9.2, "effective_density_of_conduction_states_at_300_K_per_cm3": 7e+20, "conduction_bottom_at": "near k = (0.01, 0.59, 0.13)", "distance_to_the_next_conduction_band_eV": 0.59, "hole_mass_mₑ": 3.0, "hole_masses_by_direction_mₑ": {"along b": 1.8, "at 19° from [10−1]": 2.4, "at 12° from [101]": "over 50"}, "hole_density_of_states_mass_mₑ": 5.1, "effective_density_of_valence_states_at_300_K_per_cm3": 2.9e+20, "valence_top_at": "zone-boundary point k = (0, 0, 0.5)", "distance_to_the_next_valence_band_eV": 0.27}, "structure": {"cell": {"a": 8.741, "b": 5.643, "c": 7.747, "beta": 93.69}, "sites": [["K", "2a", 0, 0, 0], ["V", "4i", 0.3715, 0, 0.7047], ["Sb", "2c", 0, 0, 0.5], ["O", "4i", 0.224, 0, 0.5466], ["O", "4i", 0.3117, 0, 0.8965], ["O", "8j", 0.0181, 0.2412, 0.3185]], "relaxed_in": "r²SCAN", "starting_structure": "a calculated one from the Alexandria database"}, "ground_state": {"method": "r²SCAN", "program": "dft", "energy_above_hull_meV_per_atom": 0, "magnetic_order": "none"}, "notes_on_the_results": {"notes": ["Electrons, whose edge lies at a point near k = (0.01, 0.59, 0.13): 1.02 mₑ along b, 7.58 along a and 380 normal to the ab plane, with a harmonic mean of 2.68. Their density-of-states mass, with all bands and valleys, is 9.16 mₑ. At the edge's own wavevector, the next band lies 0.72 eV higher. Among the states within 0.1 eV of the edge, that vertical distance falls to about 0.59 eV.", "Holes, whose edge lies at the zone-boundary point k = (0, 0, 0.5): 1.80 mₑ along b, 2.40 at 19° from [10−1] and 64 at 12° from [101], with a harmonic mean of 3.04. Their density-of-states mass, with all bands and valleys, is 5.14 mₑ. At the edge's own wavevector, the next band lies 0.39 eV lower. Among the states within 0.1 eV of the edge, that vertical distance falls to about 0.27 eV."]}, "run_times": {"this_property": ["r²SCAN single point with band energies, 2 runs (12 atoms, 48 k-points): 10 s (bands at 1 k-point) and 20 s (bands at 82 k-points) on 4 vCPUs (Intel Xeon).", "r²SCAN single point with band energies, 4 runs (12 atoms, 48 k-points): from 6 s (bands at 277 k-points) to 23 s (bands at 320 k-points) on 16 vCPUs, summing to 72 s.", "BoltzTraP2, band interpolation and Boltzmann transport (12 atoms, 4 bands, 581 irreducible k-points): 8 s on 4 vCPUs (AMD EPYC).", "Together these used 22 vCPU-minutes."]}}